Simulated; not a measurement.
{"formula": "TiCu5Sn2", "space_group": "P4/mmm", "property": "Bader charges", "method": {"name": "r²SCAN, with Bader's analysis of the density", "program": "our DFT code", "known_error": "In our tests on over 100 crystals, our DFT code's and VASP's mean charges of an element differed by 0.01 e in the median, and by about 0.3 e at most, in perchlorates, where our DFT code's match a calculation with all the electrons."}, "notes": ["Sites are numbered by element in the order of the structure's list, and are given only where an element's atoms differ by 0.05 e or more.", "A Bader charge is not an oxidation state: in a salt it's usually smaller, and in an alloy it also counts how the atoms share the space.", "Our own script averages the atoms' charges, and gives any maximum of the density on a bond between two like atoms of a non-metal or metalloid to those atoms.", "Electrons between the atoms, as in an electride, count as an atom's unless the density has a maximum there.", "The values leave out spin–orbit coupling.", "The remaining notes are on the crystal's structure and ground state.", "r²SCAN puts grey tin, the reference for Sn, about 0.1 eV per atom too far below white tin, the metal (against the real difference in Mehl et al., arXiv:2010.07168). So a metal's formation energy can be about 0.1 eV too high for each Sn atom, as our fit to measured intermetallics also finds, with a wide scatter. That changes its energy above the hull only where elemental Sn is a competing phase."], "values": {"mean_charges_e": {"Ti": 1.25, "Cu": -0.24, "Sn": -0.04}, "charges_of_unlike_sites_e": {"Cu1": 0.01, "Cu2": -0.3, "Sn1": 0.12, "Sn2": -0.19}, "mean_basin_volumes_Å3": {"Ti": 11.0, "Cu": 13.5, "Sn": 19.1}}, "structure": {"cell": {"a": 4.138, "c": 6.833}, "sites": [["Ti", "1a", 0, 0, 0], ["Cu", "1d", 0.5, 0.5, 0.5], ["Cu", "4i", 0, 0.5, 0.2625], ["Sn", "1b", 0, 0, 0.5], ["Sn", "1c", 0.5, 0.5, 0]], "relaxed_in": "r²SCAN", "starting_structure": "a calculated one from the Open Quantum Materials Database"}, "ground_state": {"method": "r²SCAN", "program": "our DFT code", "energy_above_hull_meV_per_atom": 72, "magnetic_order": "none"}, "run_times": {"this_property": ["Our DFT code, r²SCAN single point with Bader charges (8 atoms, 720 k-points): 32 s on 4 vCPUs (AMD EPYC)."]}}